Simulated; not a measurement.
{"material": "amorphous In₈₀Zr₁₂Hf₈ oxide", "nominal_atomic_percent": {"Hf": 3.08, "In": 30.77, "O": 61.54, "Zr": 4.62}, "how_its_cells_were_made": "The learned potential PET-MAD-S 1.6 cooled 6 melts of about 98 atoms (starting temperature 3100 to 3600 K) at 72 to 210 K/ps, with its pressure corrected to DFT's, to 45% of their starting temperature, and then to 300 K in a few ps. VASP, in r²SCAN+rVV10 without spin, then relaxed each glass's atoms and volume at 0 K. Springs kept the hot anions from pairing. So fast a quench leaves more disorder than a real glass has, and the composition may really crystallise or unmix.", "cell": "Number 1 of 6. One cell's values scatter about the glass's.", "atoms_in_the_cell": {"Hf": 3, "In": 30, "O": 61, "Zr": 5}, "structure": {"method": "A learned potential's quench, last relaxed in r²SCAN+rVV10 by our DFT code.", "cubic_cell_side_angstrom": 10.934, "positions_angstrom": {"Hf": [[7.2, 2.64, 3.2], [9.84, 3.08, 0.55], [7.38, 2.17, 9.56]], "In": [[1.65, 0.44, 5.82], [9.79, 5.93, 2.36], [4.35, 2.18, 0.82], [4.11, 4.97, 6.63], [9.58, 5.28, 7.72], [3.96, 7.15, 0.87], [0.98, 3.22, 8.05], [4.0, 10.14, 2.77], [5.46, 9.89, 9.2], [1.77, 4.09, 1.82], [6.54, 10.31, 4.67], [1.12, 5.88, 5.32], [7.21, 8.02, 2.42], [6.94, 5.22, 5.02], [1.3, 0.66, 2.08], [3.54, 8.28, 5.72], [3.91, 2.39, 4.41], [4.15, 5.79, 3.56], [0.34, 8.62, 7.52], [9.02, 7.74, 5.26], [2.47, 9.93, 10.55], [10.51, 0.62, 9.38], [9.65, 10.73, 4.22], [8.37, 10.1, 7.41], [6.34, 7.34, 7.4], [10.4, 3.19, 4.4], [3.27, 7.45, 8.64], [7.01, 4.89, 1.13], [8.76, 8.18, 10.28], [0.57, 6.36, 10.27]], "O": [[8.45, 1.07, 2.83], [0.44, 4.77, 3.52], [5.24, 7.36, 2.5], [8.14, 6.64, 1.06], [10.59, 6.89, 6.54], [4.65, 8.66, 7.56], [8.16, 9.31, 0.89], [8.06, 3.5, 7.93], [3.66, 0.15, 9.14], [10.91, 4.82, 0.75], [5.78, 3.7, 6.14], [9.88, 9.58, 8.89], [4.95, 5.92, 8.38], [8.03, 0.54, 5.65], [0.08, 7.47, 1.09], [4.21, 8.6, 10.31], [2.74, 8.85, 1.64], [8.29, 3.35, 4.89], [0.58, 5.11, 8.61], [2.43, 7.34, 4.21], [6.36, 2.18, 1.42], [8.08, 6.48, 3.79], [8.23, 9.25, 3.78], [5.19, 6.48, 5.43], [10.62, 7.25, 3.87], [2.81, 3.4, 10.92], [9.97, 9.55, 6.05], [0.03, 1.29, 4.8], [3.41, 1.57, 6.25], [5.2, 5.37, 0.35], [4.6, 9.68, 4.69], [3.1, 4.42, 4.88], [1.02, 1.15, 7.78], [10.77, 2.68, 9.78], [5.92, 1.61, 4.39], [6.05, 10.22, 2.42], [8.81, 1.31, 0.02], [2.63, 6.57, 6.82], [7.16, 8.68, 8.91], [9.61, 6.68, 9.32], [6.42, 0.39, 10.36], [0.36, 9.96, 3.03], [1.93, 9.45, 6.43], [3.53, 3.1, 2.52], [6.05, 4.46, 3.18], [2.68, 5.96, 2.05], [2.75, 6.14, 10.23], [0.03, 4.09, 6.25], [3.35, 0.41, 1.11], [3.18, 3.62, 8.09], [5.27, 2.82, 9.71], [2.64, 0.63, 3.79], [8.05, 3.78, 10.6], [1.49, 8.36, 9.29], [7.93, 6.16, 6.65], [6.04, 1.24, 7.72], [8.57, 1.04, 8.29], [8.69, 3.93, 2.25], [0.27, 2.44, 2.03], [7.21, 8.84, 6.18], [0.76, 0.01, 0.1]], "Zr": [[4.14, 1.73, 8.09], [4.05, 4.58, 9.85], [1.09, 8.1, 2.7], [7.46, 0.19, 1.19], [7.33, 2.32, 6.5]]}}, "density": {"method": "The volume that VASP's r²SCAN+rVV10 gave after the learned potential's quench.", "known_error": "It was 4% from the measured density (root mean square) in 45 oxide glasses and dense films.", "g_per_cm3": 6.87}, "thermal_conductivity": {"method": "Calculated by the harmonic theory of Allen and Feldman, in r²SCAN+rVV10 without spin, by our plane-wave PAW DFT code. That relaxed the cell's atoms again at its volume, to 0.003 eV/Å, and found its force constants by perturbation theory, at 500 eV and Γ. They were interpolated to 4×4×4 wavevectors, with the long-ranged forces of the Born charges. A mode's diffusivity sums its couplings to the others by the heat flux, and we gave that sum's delta function a Gaussian's standard deviation of 1 meV, which is four spacings of the lower half of the modes. The modes have Bose–Einstein statistics, and the structure is frozen at every temperature. Anharmonicity, the long free paths of sound waves, any electrons' heat and a film's interfaces are left out.", "known_error": "It usually reads low, and it failed its check on films. For about 55 bulk oxide glasses at room temperature, it gave a median 0.8 of the measured value, and 0.65 to 1.1 for eight in ten. About a quarter of those were measured as diffusivities, which we multiplied by our own heat capacities. For 19 oxide and nitride films the median was 0.8 too, but that range was 0.5 to 1.6, and it predicted the changes between one laboratory's films no better than assuming none. In–Zn and In–Ga–Zn oxides read 0.45 to 0.75, and no oxide of Hf or Zr could be checked. Other temperatures are nearly unchecked, and the cold values can be much lower still, as Si₃N₄'s was at 100 K.", "at_300_k_w_per_m_k": 0.849, "along_x_y_and_z_at_300_k_w_per_m_k": [0.814, 0.865, 0.869], "by_temperature_w_per_m_k": {"100 K": 0.469, "150 K": 0.622, "200 K": 0.728, "250 K": 0.8, "300 K": 0.849, "400 K": 0.909, "500 K": 0.941, "600 K": 0.959}}, "dielectric_response": {"method": "Perturbation theory in r²SCAN+rVV10 by our DFT code, on a shifted 2×2×2 mesh, with the ions' part from the harmonic modes at Γ. One soft mode can dominate that part in a cell.", "known_error": "These weren't themselves checked against measurements. In 356 oxide cells both constants were a median 2% above those of a method in VASP, whose static constant erred by about 25% against measured oxides. That one was 1.6 to 1.8 times too high for five of nine films with much La or Zr, and only 0.4 to 0.6 of the four highest measured constants, those of Nb₂O₅, SrTa₂O₆, LaLuO₃ and a bismuth borate.", "electronic_dielectric_constant": 4.39, "static_dielectric_constant": 18.0, "mean_born_charges_e": {"Hf": 4.93, "In": 3.33, "O": -2.29, "Zr": 4.99}}, "notes_on_the_results": {"remarks": ["1 of the 6 melts showed Bragg peaks at first, and ended amorphous only when cooled again, faster."]}, "run_times": ["r²SCAN+rVV10 relaxation, perturbation theory with a field and Allen–Feldman sums in our DFT code (99 atoms): 674 s on 16 vCPUs (AMD EPYC)."]}